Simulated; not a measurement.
{"formula": "TlNpBr4", "space_group": "C2/c", "property": "band gap", "method": {"name": "HSE06, without phonons or spin–orbit coupling", "program": "dft", "known_error": "We have no test on such magnets, and in our tests on four magnetic dioxides of actinides HSE06 missed the measured gap by 0.3 eV on average."}, "notes": ["Spin–orbit coupling, which is left out, splits a partly filled f shell, and may change this gap markedly.", "Coordinates of k are in the reciprocal axes of the conventional cell.", "The remaining notes are on the crystal's structure and ground state.", "A partly filled 5f shell has several states in r²SCAN, and a calculation can end in one that is up to 0.1 eV per atom above the lowest, with another gap and another ranking of the magnetic orders.", "The ground state's moments on neptunium are the spins alone, without the orbital moments that spin–orbit coupling brings. The real moments on neptunium, and their order, may be quite different, or they may vanish.", "r²SCAN puts the filled 5f levels of neptunium too high and the empty ones too low, so the real gap may be much wider than r²SCAN's, as it was by 1.5 to 2 eV in our tests of three dioxides.", "r²SCAN+rVV10 can choose the wrong magnetic order, or give one to a crystal that really has none."], "caution": "The crystal's structure or ground state is in some doubt; see the notes after the results.", "values": {"band_gap_eV": 2.95, "gap_type": "direct", "valence_top_at": "zone-boundary point k = (1, 0, 0)", "conduction_bottom_at": "zone-boundary point k = (1, 0, 0)", "least_direct_gap_eV": 2.95, "band_gap_with_spin_orbit_eV": null}, "structure": {"cell": {"a": 17.895, "b": 4.473, "c": 11.903, "beta": 114.7}, "sites": [["Tl", "4e", 0, 0.2414, 0.25], ["Np", "4c", 0.25, 0.25, 0], ["Br", "8f", 0.0838, 0.2603, 0.9728], ["Br", "8f", 0.2026, 0.2499, 0.3244]], "relaxed_in": "r²SCAN+rVV10", "starting_structure": "a calculated one from the Alexandria database"}, "ground_state": {"method": "r²SCAN+rVV10", "program": "dft", "energy_above_hull_meV_per_atom": 95, "band_gap_eV": 1.72, "band_gap_with_spin_orbit_eV": 1.45, "magnetic_order": "ferromagnetic", "kind_of_order_is_decided_in_this_method": false}, "notes_on_the_results": {"notes": ["Both edges belong to the majority spin.", "The valence bands are as high at Γ, to within 0.01 eV.", "HSE06 with spin–orbit coupling isn't set up here for magnets. The change that the coupling makes in r²SCAN+rVV10 would leave a gap of 2.68 eV, but what it does to this partly filled shell there needn't hold in HSE06.", "The remaining notes are on the crystal's structure and ground state.", "The magnetic order is undecided, since the lowest states are too close to rank with confidence."]}, "run_times": {"this_property": ["HSE06 single point with band energies (12 atoms, 24 k-points, bands at 7 k-points, spin-polarised): 22 min on 16 vCPUs (Intel Xeon).", "HSE06 single point with band energies (12 atoms, 24 k-points, bands at 7 k-points, spin-polarised): 5.1 min on 32 vCPUs (Intel Xeon).", "PBEsol+U single point, 2 runs (12 atoms, 12 k-points, spin-polarised): 20 s to 2.7 min each on 4 vCPUs (Intel Xeon).", "PBEsol+U search for the lowest filling of the orbitals (12 atoms, 12 k-points, spin-polarised, light settings): 4.7 min on 4 vCPUs (Intel Xeon).", "Together these used 9.0 vCPU-hours."]}}